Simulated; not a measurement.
{"material": "amorphous B₀.₆Ti₀.₄O₁.₇ on GaAs", "family": "amorphous insulators on silicon, germanium and other cubic channels", "design": {"channel": "GaAs", "host": "B", "guest": "Ti", "share": 0.4, "nitrogen": 0}, "what": "one periodic stack of amorphous B₀.₆Ti₀.₄O₁.₇ and GaAs(001), with two interfaces", "formula": "Ga48Ti23As40B34O109", "method": "A stack is periodic, with two abrupt interfaces on GaAs(001), and has no native oxide, interlayer, hydrogen or fixed charge. Both of the channel's faces end in Ga. The insulator has just enough extra anions to take the electrons of the faces' cut bonds. The insulator was melted and quenched between the faces by the learned potential PET-MAD, with every mass set to 25 u, under restraints that keep the channel whole, its back bonds free of anions, the anions apart and the film unpolarised. Then r²SCAN relaxed it for up to about eight steps at one k-point, with the channel's inner planes held, and lined up the two sides by the potentials at their atoms. The insulator's edges are medians over 6 cells of the glass alone, which PET-MAD quenched and r²SCAN relaxed. They are from PBE0 with 1/ε∞ of exact exchange, in one snapshot of PET-MAD's zero-point and 300 K vibrations. The channel's edges are HSE06's at r²SCAN's lattice, with the valence edge raised as spin–orbit coupling raises r²SCAN's. The code is our DFT code, but for the channel's lattice and spin–orbit shift and the glass's ε∞, which are VASP's.", "check_against_measurements": {"summary": "This method failed its check, against internal photoemission from one group on 12 channels and photoemission from seven groups on silicon. Between channels, a change in the insulator's conduction edge over the channel's valence edge was 0.68 eV off (root mean square), where 0.5 was allowed and predicting no change gives 0.70. A change of insulator was 0.69 eV off for electrons, against 0.64, and 0.87 for holes, against 0.92. Without silica, both were about twice as far off as predicting no change. Against internal photoemission, the conduction edges of insulators other than silica lay 0.5 eV too low on silicon, on average, and 0.5 eV too high on germanium. Barriers for holes were 0.7 eV too high on average, and Al₂O₃'s and HfO₂'s on silicon 0.9 to 2.3 eV too high. Nine of the alloy channels weren't compared, SiGe among them. The channel's gap, which the barrier for electrons subtracts, is unchecked, as are the density, the permittivity and the bonds.", "properties": {}}, "caveats": ["The potential feels no long-range field, and it sets where the ions near the interface end up, and so the interface's dipole. Melting eight pairs again in r²SCAN moved their mean barriers by up to 0.7 eV, and the standard errors leave that out.", "A stack has a gap if r²SCAN gives it over 0.3 eV at its one k-point. The others are averaged in, and the mean is unsound if they are the majority.", "By our own rule, a cell is partly crystallised if its cations' strongest Bragg peak is over half a perfect crystal's. Glassy ones have 0.15 to 0.4 of it, and some lie between.", "The hybrid's gaps of these glasses can miss those of real films by about 2 eV either way. Silica's is 9.9 eV against a measured 8.9 (Afanas'ev and Stesmans, 2000)."], "this_stack": {"electron_barrier_ev": 0.849, "hole_barrier_ev": 4.447, "r2scan_gap_at_one_k_point_ev": 0.681}, "mean_of_all_stacks": {"electron_barrier_ev": 1.27, "hole_barrier_ev": 4.026, "percent_with_a_gap": 90.0}, "partly_crystallised": false, "strongest_bragg_peak_of_the_cations": 0.139, "mean_atom_of_the_channel_faces": {"bonds_to_insulator_anions": 2.062, "bonds_to_insulator_cations": 0.125, "bonds_along_the_face": 0.0, "share_with_under_four_bonds": 0.0}, "largest_force_left_ev_angstrom": 0.152, "quench_ps": 14.1, "structure_from_learned_potential": {"lattice_angstrom": [[11.336, 0.0, 0.0], [0.0, 11.336, 0.0], [0.0, 0.0, 33.625]], "sites_fractional": [["Ga", 0.0024, 0.9943, 0.41], ["Ga", 0.285, 0.2634, 0.4179], ["Ga", 0.9746, 0.4693, 0.4207], ["Ga", 0.2723, 0.7702, 0.4203], ["Ga", 0.4822, 0.9956, 0.4194], ["Ga", 0.7846, 0.2463, 0.4274], ["Ga", 0.5024, 0.5037, 0.4202], ["Ga", 0.7465, 0.7261, 0.4237], ["As", 0.1271, 0.3701, 0.3819], ["As", 0.3753, 0.1214, 0.3739], ["As", 0.137, 0.8714, 0.3752], ["As", 0.3815, 0.6316, 0.3793], ["As", 0.6298, 0.3629, 0.384], ["As", 0.8764, 0.128, 0.3754], ["As", 0.6282, 0.8734, 0.3843], ["As", 0.8787, 0.6208, 0.3791], ["Ga", 0.0031, 0.2533, 0.3365], ["Ga", 0.2494, 0.0005, 0.3338], ["Ga", 0.0003, 0.7473, 0.3371], ["Ga", 0.2494, 0.5012, 0.3391], ["Ga", 0.5065, 0.2547, 0.3373], ["Ga", 0.748, 0.9992, 0.338], ["Ga", 0.5049, 0.7555, 0.3376], ["Ga", 0.7469, 0.4939, 0.3397], ["As", 0.125, 0.125, 0.295], ["As", 0.375, 0.375, 0.295], ["As", 0.125, 0.625, 0.295], ["As", 0.375, 0.875, 0.295], ["As", 0.625, 0.125, 0.295], ["As", 0.875, 0.375, 0.295], ["As", 0.625, 0.625, 0.295], ["As", 0.875, 0.875, 0.295], ["Ga", 0.0, 0.0, 0.2529], ["Ga", 0.25, 0.25, 0.2529], ["Ga", 0.0, 0.5, 0.2529], ["Ga", 0.25, 0.75, 0.2529], ["Ga", 0.5, 0.0, 0.2529], ["Ga", 0.75, 0.25, 0.2529], ["Ga", 0.5, 0.5, 0.2529], ["Ga", 0.75, 0.75, 0.2529], ["As", 0.125, 0.375, 0.2107], ["As", 0.375, 0.125, 0.2107], ["As", 0.125, 0.875, 0.2107], ["As", 0.375, 0.625, 0.2107], ["As", 0.625, 0.375, 0.2107], ["As", 0.875, 0.125, 0.2107], ["As", 0.625, 0.875, 0.2107], ["As", 0.875, 0.625, 0.2107], ["Ga", 0.0, 0.25, 0.1686], ["Ga", 0.25, 0.0, 0.1686], ["Ga", 0.0, 0.75, 0.1686], ["Ga", 0.25, 0.5, 0.1686], ["Ga", 0.5, 0.25, 0.1686], ["Ga", 0.75, 0.0, 0.1686], ["Ga", 0.5, 0.75, 0.1686], ["Ga", 0.75, 0.5, 0.1686], ["As", 0.125, 0.125, 0.1264], ["As", 0.375, 0.375, 0.1264], ["As", 0.125, 0.625, 0.1264], ["As", 0.375, 0.875, 0.1264], ["As", 0.625, 0.125, 0.1264], ["As", 0.875, 0.375, 0.1264], ["As", 0.625, 0.625, 0.1264], ["As", 0.875, 0.875, 0.1264], ["Ga", 0.0054, 0.9922, 0.0831], ["Ga", 0.2501, 0.2523, 0.0824], ["Ga", 0.9955, 0.5031, 0.0839], ["Ga", 0.2471, 0.7567, 0.0819], ["Ga", 0.4925, 0.0064, 0.084], ["Ga", 0.753, 0.2516, 0.0846], ["Ga", 0.5009, 0.4967, 0.0834], ["Ga", 0.7526, 0.7509, 0.0844], ["As", 0.1179, 0.3778, 0.0424], ["As", 0.3805, 0.136, 0.0382], ["As", 0.1312, 0.8828, 0.0328], ["As", 0.3608, 0.6155, 0.0423], ["As", 0.6334, 0.3768, 0.0411], ["As", 0.874, 0.1157, 0.0459], ["As", 0.6249, 0.8821, 0.0459], ["As", 0.8834, 0.6364, 0.0402], ["Ga", 0.0062, 0.231, 0.0053], ["Ga", 0.2492, 0.0335, 0.9908], ["Ga", 0.0297, 0.7275, 0.991], ["Ga", 0.2199, 0.5094, 0.9955], ["Ga", 0.5368, 0.235, 0.9956], ["Ga", 0.7326, 0.0218, 0.0008], ["Ga", 0.5054, 0.7374, 0.0132], ["Ga", 0.7456, 0.5197, 0.0013], ["O", 0.5627, 0.8754, 0.5723], ["O", 0.038, 0.5079, 0.6951], ["O", 0.8157, 0.6485, 0.5845], ["O", 0.483, 0.1056, 0.4598], ["B", 0.7505, 0.1137, 0.845], ["B", 0.8813, 0.8643, 0.466], ["O", 0.2742, 0.4667, 0.5994], ["Ti", 0.5308, 0.5315, 0.8794], ["B", 0.1371, 0.4936, 0.6732], ["O", 0.3738, 0.8853, 0.4462], ["O", 0.3715, 0.3947, 0.4312], ["O", 0.3117, 0.0582, 0.8473], ["O", 0.8589, 0.0491, 0.8398], ["O", 0.8517, 0.0192, 0.761], ["Ti", 0.9839, 0.7878, 0.8809], ["B", 0.789, 0.2735, 0.7952], ["Ti", 0.922, 0.2933, 0.6398], ["O", 0.3152, 0.4087, 0.9697], ["O", 0.3336, 0.5903, 0.7939], ["O", 0.9295, 0.0218, 0.6467], ["Ti", 0.3615, 0.744, 0.8047], ["B", 0.0281, 0.9726, 0.6305], ["B", 0.956, 0.4295, 0.7117], ["Ti", 0.3304, 0.3206, 0.5863], ["B", 0.4698, 0.4539, 0.7262], ["B", 0.1334, 0.1537, 0.6062], ["B", 0.9359, 0.5735, 0.4966], ["B", 0.3542, 0.9126, 0.4871], ["B", 0.5342, 0.1954, 0.6162], ["O", 0.9534, 0.1594, 0.8893], ["Ti", 0.9419, 0.2932, 0.92], ["B", 0.168, 0.2356, 0.941], ["O", 0.9052, 0.4366, 0.6178], ["O", 0.7291, 0.2141, 0.8245], ["O", 0.22, 0.4081, 0.6767], ["B", 0.7762, 0.7069, 0.8503], ["O", 0.3828, 0.7736, 0.5825], ["B", 0.7885, 0.4671, 0.7604], ["O", 0.9483, 0.779, 0.943], ["O", 0.7345, 0.0392, 0.7022], ["O", 0.7079, 0.5533, 0.6604], ["O", 0.1577, 0.5814, 0.6451], ["O", 0.6342, 0.3755, 0.5031], ["Ti", 0.4719, 0.6921, 0.6757], ["O", 0.237, 0.488, 0.4999], ["O", 0.206, 0.0044, 0.7115], ["Ti", 0.7919, 0.7106, 0.5347], ["O", 0.8707, 0.6719, 0.872], ["Ti", 0.7693, 0.058, 0.6483], ["B", 0.4166, 0.5006, 0.796], ["O", 0.3682, 0.6058, 0.643], ["B", 0.6799, 0.8981, 0.579], ["Ti", 0.748, 0.6514, 0.6994], ["O", 0.7152, 0.9584, 0.6121], ["O", 0.8915, 0.8827, 0.4263], ["B", 0.5329, 0.0668, 0.7654], ["O", 0.9829, 0.6561, 0.5224], ["O", 0.3027, 0.756, 0.9242], ["O", 0.9226, 0.3302, 0.6931], ["Ti", 0.0376, 0.7211, 0.664], ["O", 0.3737, 0.8029, 0.6952], ["O", 0.3251, 0.0258, 0.497], ["O", 0.3109, 0.2248, 0.4736], ["Ti", 0.7702, 0.5204, 0.6108], ["B", 0.5624, 0.0622, 0.8836], ["O", 0.5017, 0.3282, 0.9535], ["O", 0.8111, 0.4855, 0.954], ["Ti", 0.1488, 0.6281, 0.503], ["B", 0.9273, 0.1172, 0.7675], ["O", 0.5037, 0.9559, 0.8896], ["O", 0.5066, 0.3581, 0.7029], ["O", 0.4683, 0.0504, 0.7995], ["B", 0.641, 0.7288, 0.9589], ["O", 0.2281, 0.1961, 0.5856], ["O", 0.4978, 0.16, 0.8908], ["O", 0.5771, 0.1881, 0.5792], ["O", 0.1196, 0.7597, 0.7066], ["O", 0.8796, 0.2262, 0.7738], ["O", 0.0178, 0.5329, 0.4701], ["O", 0.9386, 0.9269, 0.4944], ["O", 0.8646, 0.3748, 0.4401], ["Ti", 0.1832, 0.1347, 0.7428], ["B", 0.4124, 0.404, 0.9463], ["O", 0.792, 0.2083, 0.6309], ["Ti", 0.6469, 0.5355, 0.4917], ["Ti", 0.4674, 0.2137, 0.6884], ["O", 0.1882, 0.7149, 0.4623], ["O", 0.0955, 0.3283, 0.9327], ["B", 0.2766, 0.5536, 0.6271], ["O", 0.7489, 0.384, 0.786], ["B", 0.8461, 0.1757, 0.507], ["O", 0.7772, 0.7919, 0.7679], ["O", 0.141, 0.1621, 0.974], ["O", 0.3205, 0.9962, 0.9428], ["O", 0.3673, 0.8263, 0.5137], ["O", 0.6481, 0.6003, 0.44], ["O", 0.8461, 0.3936, 0.8928], ["O", 0.6299, 0.6393, 0.9865], ["Ti", 0.6579, 0.6964, 0.7799], ["O", 0.627, 0.1155, 0.9777], ["O", 0.1242, 0.6142, 0.973], ["O", 0.5349, 0.7625, 0.6308], ["O", 0.6767, 0.0621, 0.8708], ["O", 0.4348, 0.4263, 0.7643], ["O", 0.6687, 0.498, 0.9015], ["O", 0.7815, 0.158, 0.473], ["O", 0.1359, 0.2887, 0.7283], ["B", 0.3255, 0.7702, 0.5471], ["O", 0.2573, 0.2096, 0.9157], ["O", 0.7611, 0.8592, 0.5521], ["O", 0.3222, 0.7864, 0.8574], ["O", 0.7407, 0.7597, 0.9405], ["O", 0.6235, 0.7382, 0.707], ["B", 0.494, 0.8041, 0.5954], ["O", 0.803, 0.2373, 0.5392], ["O", 0.4714, 0.5642, 0.7122], ["O", 0.7558, 0.828, 0.8461], ["O", 0.7068, 0.6332, 0.8277], ["O", 0.6734, 0.4254, 0.5828], ["O", 0.8986, 0.4735, 0.7441], ["Ti", 0.3641, 0.4033, 0.4892], ["B", 0.7745, 0.4619, 0.9164], ["Ti", 0.6618, 0.301, 0.5495], ["O", 0.4777, 0.5192, 0.4784], ["O", 0.2844, 0.1357, 0.7828], ["O", 0.8872, 0.7138, 0.6797], ["B", 0.8377, 0.8288, 0.9514], ["O", 0.1135, 0.0346, 0.61], ["O", 0.713, 0.5585, 0.7492], ["B", 0.9359, 0.0517, 0.8747], ["B", 0.7391, 0.0286, 0.7412], ["O", 0.8919, 0.2509, 0.9671], ["Ti", 0.2439, 0.8531, 0.7208], ["O", 0.5743, 0.14, 0.6502], ["O", 0.8041, 0.7738, 0.4753], ["Ti", 0.3521, 0.0911, 0.8995], ["O", 0.4226, 0.4784, 0.9132], ["O", 0.8192, 0.5509, 0.5001], ["O", 0.5144, 0.7607, 0.7906], ["O", 0.534, 0.7919, 0.9574], ["O", 0.5252, 0.6944, 0.8844], ["O", 0.6417, 0.654, 0.5276], ["B", 0.9888, 0.0377, 0.4873], ["O", 0.048, 0.852, 0.6346], ["O", 0.062, 0.2342, 0.6247], ["O", 0.1306, 0.731, 0.8829], ["O", 0.3011, 0.2214, 0.6959], ["O", 0.4365, 0.2671, 0.6259], ["Ti", 0.4494, 0.8107, 0.9078], ["O", 0.2264, 0.7025, 0.5439], ["O", 0.9808, 0.951, 0.8887], ["O", 0.0605, 0.0575, 0.4559], ["O", 0.9554, 0.126, 0.5127], ["Ti", 0.849, 0.8904, 0.8069], ["B", 0.3755, 0.1205, 0.4775], ["B", 0.3541, 0.0811, 0.8104], ["O", 0.0426, 0.0967, 0.7666], ["O", 0.4021, 0.3389, 0.5396], ["B", 0.2183, 0.3093, 0.7003], ["O", 0.4953, 0.1207, 0.7317], ["O", 0.9789, 0.8287, 0.8229], ["O", 0.4846, 0.4893, 0.8288], ["B", 0.2464, 0.7549, 0.8887], ["O", 0.8285, 0.9337, 0.9684], ["O", 0.6484, 0.0261, 0.7681], ["O", 0.2729, 0.8361, 0.7736]]}, "structure_after_r2scan": {"lattice_angstrom": [[11.336, 0.0, 0.0], [0.0, 11.336, 0.0], [0.0, 0.0, 33.625]], "sites_fractional": [["Ga", 0.9943, 0.9881, 0.412], ["Ga", 0.2787, 0.262, 0.4172], ["Ga", 0.9674, 0.4687, 0.4195], ["Ga", 0.2659, 0.7682, 0.4194], ["Ga", 0.4756, 0.9928, 0.4204], ["Ga", 0.7773, 0.2462, 0.4279], ["Ga", 0.4962, 0.5027, 0.4212], ["Ga", 0.7374, 0.7237, 0.4253], ["As", 0.1232, 0.3707, 0.3818], ["As", 0.3724, 0.1199, 0.3742], ["As", 0.1311, 0.8711, 0.3757], ["As", 0.3776, 0.6302, 0.3795], ["As", 0.6257, 0.3627, 0.3848], ["As", 0.8731, 0.1256, 0.3768], ["As", 0.6234, 0.8722, 0.3854], ["As", 0.8712, 0.6211, 0.3796], ["Ga", 0.0004, 0.2504, 0.337], ["Ga", 0.2468, 0.9983, 0.3341], ["Ga", 0.9968, 0.745, 0.3372], ["Ga", 0.2477, 0.4996, 0.3388], ["Ga", 0.5047, 0.2529, 0.3375], ["Ga", 0.7462, 0.9971, 0.3385], ["Ga", 0.5028, 0.7541, 0.3379], ["Ga", 0.7442, 0.4924, 0.3394], ["As", 0.125, 0.125, 0.295], ["As", 0.375, 0.375, 0.295], ["As", 0.125, 0.625, 0.295], ["As", 0.375, 0.875, 0.295], ["As", 0.625, 0.125, 0.295], ["As", 0.875, 0.375, 0.295], ["As", 0.625, 0.625, 0.295], ["As", 0.875, 0.875, 0.295], ["Ga", 0.0, 0.0, 0.2529], ["Ga", 0.25, 0.25, 0.2529], ["Ga", 0.0, 0.5, 0.2529], ["Ga", 0.25, 0.75, 0.2529], ["Ga", 0.5, 0.0, 0.2529], ["Ga", 0.75, 0.25, 0.2529], ["Ga", 0.5, 0.5, 0.2529], ["Ga", 0.75, 0.75, 0.2529], ["As", 0.125, 0.375, 0.2107], ["As", 0.375, 0.125, 0.2107], ["As", 0.125, 0.875, 0.2107], ["As", 0.375, 0.625, 0.2107], ["As", 0.625, 0.375, 0.2107], ["As", 0.875, 0.125, 0.2107], ["As", 0.625, 0.875, 0.2107], ["As", 0.875, 0.625, 0.2107], ["Ga", 0.0, 0.25, 0.1686], ["Ga", 0.25, 0.0, 0.1686], ["Ga", 0.0, 0.75, 0.1686], ["Ga", 0.25, 0.5, 0.1686], ["Ga", 0.5, 0.25, 0.1686], ["Ga", 0.75, 0.0, 0.1686], ["Ga", 0.5, 0.75, 0.1686], ["Ga", 0.75, 0.5, 0.1686], ["As", 0.125, 0.125, 0.1264], ["As", 0.375, 0.375, 0.1264], ["As", 0.125, 0.625, 0.1264], ["As", 0.375, 0.875, 0.1264], ["As", 0.625, 0.125, 0.1264], ["As", 0.875, 0.375, 0.1264], ["As", 0.625, 0.625, 0.1264], ["As", 0.875, 0.875, 0.1264], ["Ga", 0.006, 0.992, 0.0837], ["Ga", 0.25, 0.2515, 0.0826], ["Ga", 0.9977, 0.5011, 0.0844], ["Ga", 0.2474, 0.7555, 0.0826], ["Ga", 0.4935, 0.0056, 0.0846], ["Ga", 0.7531, 0.2507, 0.0851], ["Ga", 0.5018, 0.4952, 0.0841], ["Ga", 0.7536, 0.7505, 0.0851], ["As", 0.1165, 0.3745, 0.0416], ["As", 0.382, 0.1346, 0.0387], ["As", 0.1328, 0.8827, 0.0335], ["As", 0.3604, 0.6121, 0.0429], ["As", 0.6314, 0.3732, 0.0415], ["As", 0.8746, 0.1155, 0.0459], ["As", 0.6272, 0.882, 0.0461], ["As", 0.8849, 0.6357, 0.0413], ["Ga", 0.0082, 0.2248, 0.0039], ["Ga", 0.2524, 0.0307, 0.9921], ["Ga", 0.0339, 0.7238, 0.9945], ["Ga", 0.2214, 0.5077, 0.9965], ["Ga", 0.537, 0.2297, 0.9961], ["Ga", 0.7345, 0.02, 0.0013], ["Ga", 0.5079, 0.7336, 0.0161], ["Ga", 0.748, 0.5153, 0.0044], ["O", 0.5472, 0.858, 0.5715], ["O", 0.0209, 0.497, 0.7005], ["O", 0.8115, 0.6403, 0.5882], ["O", 0.4734, 0.1041, 0.4606], ["B", 0.7489, 0.0827, 0.8429], ["B", 0.8684, 0.8623, 0.4686], ["O", 0.2582, 0.4615, 0.6035], ["Ti", 0.5368, 0.5135, 0.8814], ["B", 0.1185, 0.4835, 0.678], ["O", 0.3654, 0.882, 0.4468], ["O", 0.3677, 0.3917, 0.4317], ["O", 0.3123, 0.046, 0.8495], ["O", 0.855, 0.0147, 0.836], ["O", 0.8447, 0.9914, 0.7575], ["Ti", 0.9924, 0.7764, 0.8865], ["B", 0.777, 0.2451, 0.7929], ["Ti", 0.9136, 0.2852, 0.6439], ["O", 0.3073, 0.4031, 0.9684], ["O", 0.3341, 0.577, 0.7936], ["O", 0.9094, 0.9981, 0.6443], ["Ti", 0.3651, 0.7285, 0.8049], ["B", 0.014, 0.9587, 0.6295], ["B", 0.9344, 0.4221, 0.7155], ["Ti", 0.3091, 0.3157, 0.5878], ["B", 0.4737, 0.4479, 0.7253], ["B", 0.1159, 0.1464, 0.61], ["B", 0.9198, 0.5723, 0.4965], ["B", 0.3399, 0.9104, 0.4871], ["B", 0.5189, 0.1935, 0.6172], ["O", 0.944, 0.1444, 0.8808], ["Ti", 0.9463, 0.2739, 0.9151], ["B", 0.1764, 0.2293, 0.9399], ["O", 0.9091, 0.4256, 0.6198], ["O", 0.7252, 0.1848, 0.8237], ["O", 0.2047, 0.4016, 0.6821], ["B", 0.7798, 0.6743, 0.8545], ["O", 0.377, 0.7373, 0.5781], ["B", 0.7658, 0.4496, 0.763], ["O", 0.955, 0.7802, 0.9441], ["O", 0.7229, 0.0264, 0.701], ["O", 0.7365, 0.5384, 0.6703], ["O", 0.1352, 0.5693, 0.6489], ["O", 0.6187, 0.3787, 0.5111], ["Ti", 0.4689, 0.6823, 0.6732], ["O", 0.2211, 0.4843, 0.4975], ["O", 0.2085, 0.9961, 0.7125], ["Ti", 0.7858, 0.7024, 0.5377], ["O", 0.8716, 0.6686, 0.879], ["Ti", 0.7551, 0.0491, 0.647], ["B", 0.4223, 0.4915, 0.7959], ["O", 0.341, 0.6067, 0.6481], ["B", 0.6622, 0.8885, 0.579], ["Ti", 0.7481, 0.6542, 0.7073], ["O", 0.6861, 0.9595, 0.6109], ["O", 0.8825, 0.8778, 0.4289], ["B", 0.5275, 0.0524, 0.7657], ["O", 0.9649, 0.6543, 0.5229], ["O", 0.3095, 0.7409, 0.925], ["O", 0.9005, 0.3233, 0.6967], ["Ti", 0.0334, 0.7169, 0.6675], ["O", 0.3824, 0.8062, 0.6928], ["O", 0.3129, 0.0241, 0.4966], ["O", 0.301, 0.2235, 0.4734], ["Ti", 0.7747, 0.5152, 0.6175], ["B", 0.5662, 0.0394, 0.8837], ["O", 0.4936, 0.317, 0.9535], ["O", 0.8165, 0.4767, 0.9578], ["Ti", 0.1342, 0.6242, 0.5005], ["B", 0.9183, 0.0905, 0.7656], ["O", 0.5016, 0.937, 0.8894], ["O", 0.5083, 0.3513, 0.7021], ["O", 0.4633, 0.0353, 0.7998], ["B", 0.6467, 0.7229, 0.9622], ["O", 0.2001, 0.1968, 0.5866], ["O", 0.5091, 0.1401, 0.8921], ["O", 0.5654, 0.1915, 0.5807], ["O", 0.1273, 0.7512, 0.7082], ["O", 0.866, 0.1979, 0.7708], ["O", 0.0024, 0.5373, 0.4694], ["O", 0.922, 0.9278, 0.4972], ["O", 0.8634, 0.371, 0.4403], ["Ti", 0.1762, 0.1199, 0.7452], ["B", 0.4058, 0.3933, 0.9461], ["O", 0.7852, 0.2, 0.6318], ["Ti", 0.6316, 0.5354, 0.4947], ["Ti", 0.4592, 0.208, 0.6904], ["O", 0.1793, 0.7101, 0.4607], ["O", 0.0992, 0.312, 0.9264], ["B", 0.2554, 0.5478, 0.6311], ["O", 0.7313, 0.3537, 0.7841], ["B", 0.8389, 0.1799, 0.5086], ["O", 0.7794, 0.7539, 0.7635], ["O", 0.1471, 0.1603, 0.9735], ["O", 0.3231, 0.9875, 0.9442], ["O", 0.347, 0.8254, 0.5145], ["O", 0.6358, 0.5999, 0.4428], ["O", 0.8512, 0.3883, 0.8955], ["O", 0.6322, 0.635, 0.9897], ["Ti", 0.6662, 0.6736, 0.7936], ["O", 0.6285, 0.1119, 0.9775], ["O", 0.1266, 0.6138, 0.9737], ["O", 0.5324, 0.7215, 0.6246], ["O", 0.6792, 0.0301, 0.8696], ["O", 0.4431, 0.4199, 0.7638], ["O", 0.6649, 0.4723, 0.9086], ["O", 0.7715, 0.1658, 0.4754], ["O", 0.1207, 0.2704, 0.7306], ["B", 0.3091, 0.7563, 0.5452], ["O", 0.2734, 0.205, 0.9176], ["O", 0.7512, 0.8503, 0.5555], ["O", 0.3268, 0.7626, 0.8575], ["O", 0.7485, 0.7522, 0.9447], ["O", 0.6226, 0.7336, 0.6988], ["B", 0.4862, 0.7718, 0.5908], ["O", 0.7998, 0.2416, 0.5419], ["O", 0.4727, 0.5572, 0.7105], ["O", 0.7418, 0.783, 0.8366], ["O", 0.7175, 0.5839, 0.8375], ["O", 0.6718, 0.4219, 0.5921], ["O", 0.8764, 0.4674, 0.7476], ["Ti", 0.3503, 0.4003, 0.4891], ["B", 0.7775, 0.4476, 0.9213], ["Ti", 0.6609, 0.3038, 0.5554], ["O", 0.465, 0.5161, 0.4807], ["O", 0.2769, 0.1227, 0.7855], ["O", 0.8884, 0.7187, 0.686], ["B", 0.8422, 0.8269, 0.9534], ["O", 0.0944, 0.0272, 0.6094], ["O", 0.6895, 0.5438, 0.7566], ["B", 0.9368, 0.0327, 0.8693], ["B", 0.7297, 0.0075, 0.7394], ["O", 0.9011, 0.2321, 0.9625], ["Ti", 0.2529, 0.8451, 0.7201], ["O", 0.5622, 0.1395, 0.6512], ["O", 0.7908, 0.7716, 0.4779], ["Ti", 0.3585, 0.0804, 0.9015], ["O", 0.4192, 0.4663, 0.9121], ["O", 0.8046, 0.5444, 0.5009], ["O", 0.5222, 0.7379, 0.794], ["O", 0.541, 0.7867, 0.9584], ["O", 0.5371, 0.6771, 0.8868], ["O", 0.6329, 0.6495, 0.5318], ["B", 0.9777, 0.0357, 0.4891], ["O", 0.0459, 0.8416, 0.6353], ["O", 0.0559, 0.2173, 0.6363], ["O", 0.1364, 0.7149, 0.8844], ["O", 0.2942, 0.2181, 0.7005], ["O", 0.4155, 0.2562, 0.6268], ["Ti", 0.4578, 0.7923, 0.9096], ["O", 0.2045, 0.6979, 0.543], ["O", 0.9915, 0.9387, 0.8849], ["O", 0.0513, 0.0506, 0.4582], ["O", 0.9469, 0.1272, 0.5139], ["Ti", 0.85, 0.8586, 0.8017], ["B", 0.3649, 0.1187, 0.4775], ["B", 0.3504, 0.0678, 0.8122], ["O", 0.0338, 0.0715, 0.7672], ["O", 0.3753, 0.3355, 0.5413], ["B", 0.2051, 0.2995, 0.7041], ["O", 0.4927, 0.1141, 0.7333], ["O", 0.9718, 0.8019, 0.8227], ["O", 0.4895, 0.4838, 0.829], ["B", 0.2532, 0.7367, 0.8896], ["O", 0.8326, 0.9337, 0.9685], ["O", 0.6408, 0.0031, 0.7671], ["O", 0.2853, 0.8254, 0.7729]]}, "definitions": "The barrier for holes is the channel's valence edge less the insulator's, and that for electrons is the insulator's conduction edge less the channel's. By our own rule, the glass's valence edge passes over one filled level for every 20 anions, which in oxides usually puts it 0.2 to 0.7 eV under the highest, and with nitrogen can put it further. Its conduction edge passes over up to as many empty levels that are spread over fewer than ten atoms.", "run_times": ["r²SCAN and HSE06 on the channel's crystal in our DFT code (8 atoms): 46 s on 16 vCPUs (Intel Xeon).", "melt, quench and vibrations of the glass with PET-MAD, 6 runs (116 atoms): 2,432 to 7,744 s each on 4 vCPUs (AMD EPYC).", "r²SCAN relaxation of the glass in our DFT code, 6 runs (116 atoms): 230 to 611 s each on 16 vCPUs (AMD EPYC, Intel Xeon).", "levels of the glass in our DFT code, once with HSE06 and twice with dielectric-dependent PBE0, 6 runs (116 atoms): 297 to 753 s each on 16 vCPUs (AMD EPYC, Intel Xeon).", "melt and quench of the insulator on the channel with PET-MAD, 10 runs (254 atoms): 1,194 to 2,046 s each on 16 vCPUs (AMD EPYC, Intel Xeon).", "r²SCAN relaxation of the stack in our DFT code, 10 runs (254 atoms): 349 to 674 s each on 16 vCPUs (AMD EPYC, Intel Xeon)."]}